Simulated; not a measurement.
{"material": "amorphous SiO₂/largely crystalline HfO₂ with an oxide layer of 75% Ti and 25% Bi", "family": "dipole layers between amorphous silica and largely crystalline hafnia", "design": {"dopant": "Ti", "codopant": "Bi", "share": 25}, "added_cations_1e14_per_cm2": {"Bi": 1.81, "Ti": 5.44}, "method": "Learned potentials made this structure. NEP89 quenched the two films, and PET-MAD relaxed them, and then, with every mass set to 25 u, melted the middle of the stack at 5000 K, held it at 3200 K for 4.5 ps, cooled it to 1400 K in 9 ps and then to 100 K, and relaxed it. r²SCAN at 500 eV (PAW, Γ point, dipole correction) then relaxed it for up to 12 steps, towards 0.12 eV/Å. Atoms tagged 0 stayed where the potentials put them, and those tagged 2 moved as one body. The undoped stacks' and crystalline oxides' values were calculated beforehand in the DFT code, with the same PAW files. A threshold shift is the vacuum step of a blank, which is the same stack with a layer of HfO₂, less this stack's.", "check_against_measurements": "This method missed its check: for six elements, differences between mean shifts were 0.32 V off, where 0.25 was allowed and predicting no change gives 0.44. That supports a large change's direction, and not its size. The other quantities are unchecked. No measured shift was compared for Bi. Measured with Ti alone, in other stacks: about +0.25 V for 1 nm of its oxide (Maeng et al., Applied Physics Letters 96, 082905, 2010).", "limits": "There is no silicon channel, gate metal or fixed charge, and the layer was put at the interface by hand. The potentials have no explicit long-range electrostatics. PET-MAD's energies favour large dipoles more than r²SCAN's do, so it probably exaggerates differences between layers. The slab's free faces can set its gap. The melt's height is fixed by an assumed volume for each oxide, which the added thickness mostly repeats.", "note": "This is one small glass. Its step scatters from glass to glass by 0.6 to 1.2 V, depending on the layer, so only the mean of many is a prediction. A state's shares are as the DFT code divides it among the atoms, and another division would give other shares.", "zero_of_the_shifts": "The blank only adds HfO₂ to HfO₂, which should shift nothing, yet its vacuum step lies 0.26 ± 0.05 V from that of the stack with no layer, for an unknown cause. So the zero of these shifts is unsure by about that much, and those from the blank were mostly more negative than the measured ones.", "threshold_shift_of_all_cells_V": {"mean": -0.28, "standard_error": 0.057, "cells": 126, "mean_from_the_stack_with_no_layer": -0.018}, "r2SCAN": {"vacuum_step_hafnia_less_silica_eV": -1.445, "slab_gap_eV": 3.203, "highest_filled_state_shares": {"Si": 0.0, "O": 0.95, "Hf": 0.05, "Bi": 0.0, "Ti": 0.0}, "lowest_empty_state_shares": {"Si": 0.0, "O": 0.22, "Hf": 0.03, "Bi": 0.01, "Ti": 0.74}, "threshold_shift_V": -0.472, "largest_force_left_eV_per_angstrom": 0.062, "dopants": {"Bi": {"effective_coordination_number": 3.79, "oxygen_bond_angstrom": 2.193, "share_of_its_oxygens_on_Si": 0.25, "share_of_its_oxygens_on_Hf": 0.62}, "Ti": {"effective_coordination_number": 4.5, "oxygen_bond_angstrom": 1.864, "share_of_its_oxygens_on_Si": 0.12, "share_of_its_oxygens_on_Hf": 0.71}}, "Si_O_Si_bridges": 45, "oxygens_on_one_Si": 6, "O_O_bonds": 0}, "structure_from_the_learned_potentials": {"cell_angstrom": [10.5, 10.5, 29.0], "elements": "Si Si O O Si O Si O O O O O Si O O O Si O O O O Si O O Si O O O O O Si O O O O O O Si O O Si O O O Si O O O O O O Si O Si O O O Si O Si Si O Si Si Si Si Si O Si O Si O O O O Hf O Hf O O Hf O O Hf Hf Hf O Hf Hf O Hf O O O O O O O O Hf Hf O O O Hf Hf O Hf O O O O O Hf O O Hf Hf O O O Hf O O O O O Hf O O O Hf Hf O O O O Hf Hf Hf O O O O O O O O O Bi Bi Ti O Ti O O O O Ti Ti O O O O Ti Ti O", "tags": "11101100101010010100111100111001100011101110011100100000011110100000011022212222111112112111122221212221221222112112221111211121112221221121212111111111111111111111111", "positions_angstrom": [[8.928, 8.483, 11.366], [10.155, 4.664, 11.279], [9.286, 7.605, 10.045], [8.092, 8.083, 7.724], [0.208, 2.854, 9.012], [6.398, 6.638, 10.56], [3.524, 4.917, 7.749], [3.116, 3.634, 6.805], [1.98, 9.443, 10.334], [4.098, 6.416, 5.257], [0.572, 5.835, 11.887], [0.769, 2.7, 5.828], [1.3, 9.736, 11.796], [2.774, 8.664, 6.227], [2.64, 6.227, 7.39], [7.555, 1.479, 9.745], [5.498, 5.743, 5.89], [0.281, 4.267, 9.81], [1.29, 6.825, 5.302], [4.812, 10.078, 5.821], [4.523, 8.489, 10.201], [4.832, 3.483, 9.912], [10.426, 3.302, 12.202], [4.372, 2.976, 11.383], [6.309, 0.128, 6.016], [5.06, 5.32, 7.396], [5.611, 7.89, 12.654], [2.254, 9.174, 12.971], [3.642, 4.411, 9.29], [6.863, 2.955, 7.459], [2.055, 2.389, 6.784], [5.098, 2.143, 9.032], [3.928, 0.451, 10.822], [10.346, 6.828, 7.643], [1.585, 2.335, 8.343], [8.13, 5.674, 8.737], [1.011, 0.823, 12.106], [7.585, 0.72, 11.188], [6.204, 1.046, 11.96], [6.619, 6.899, 5.834], [10.269, 1.758, 11.684], [10.256, 1.735, 10.062], [3.831, 6.318, 11.51], [3.594, 10.123, 8.256], [2.75, 7.057, 5.996], [8.549, 4.966, 11.185], [6.294, 4.163, 10.032], [7.859, 9.644, 10.951], [6.418, 1.572, 5.256], [9.166, 7.465, 5.402], [8.797, 1.257, 12.126], [3.431, 10.082, 6.65], [10.021, 4.987, 5.891], [7.791, 7.989, 6.116], [2.642, 0.963, 6.286], [6.151, 4.342, 5.282], [6.517, 0.387, 7.601], [5.051, 7.324, 11.224], [8.228, 2.116, 18.446], [3.52, 9.726, 9.852], [4.621, 1.429, 11.885], [9.66, 3.036, 7.812], [7.339, 5.378, 10.141], [9.029, 7.041, 8.563], [10.364, 6.546, 6.032], [6.956, 3.012, 5.826], [6.589, 1.735, 8.486], [8.534, 3.008, 5.429], [9.867, 3.431, 6.237], [9.145, 5.747, 18.865], [6.947, 7.594, 13.545], [7.341, 9.453, 5.563], [5.928, 7.425, 23.738], [8.32, 9.174, 21.73], [3.12, 0.424, 23.685], [6.298, 9.079, 19.874], [5.599, 2.175, 21.926], [9.737, 0.421, 22.216], [5.927, 0.425, 23.738], [3.07, 9.176, 21.728], [0.638, 5.741, 19.41], [4.952, 0.483, 20.097], [10.131, 8.935, 18.276], [6.5, 2.111, 19.808], [10.186, 3.362, 15.42], [7.071, 9.174, 23.315], [10.255, 3.467, 17.439], [0.739, 2.357, 19.107], [4.486, 7.425, 22.211], [5.318, 0.336, 16.215], [5.982, 5.715, 19.76], [0.517, 6.226, 17.357], [2.798, 10.344, 15.53], [5.599, 5.674, 21.926], [3.07, 2.176, 21.728], [0.678, 0.421, 23.741], [3.07, 5.678, 21.729], [2.639, 9.582, 18.52], [8.368, 3.926, 23.69], [8.984, 0.188, 18.4], [1.823, 5.672, 23.316], [5.927, 3.926, 23.739], [0.348, 9.173, 21.928], [8.265, 7.648, 12.583], [7.073, 5.674, 23.316], [1.823, 2.172, 23.316], [10.361, 7.449, 20.253], [7.072, 2.174, 23.316], [0.678, 3.923, 23.744], [3.118, 3.924, 23.684], [4.753, 3.95, 20.125], [4.843, 7.504, 20.144], [8.32, 2.176, 21.731], [4.451, 1.79, 15.232], [3.224, 2.161, 16.734], [3.12, 7.425, 23.687], [9.735, 7.422, 22.216], [4.487, 3.926, 22.212], [7.215, 4.065, 19.686], [1.921, 4.167, 19.136], [10.409, 0.465, 19.988], [3.68, 3.751, 18.266], [0.348, 5.673, 21.929], [0.536, 1.698, 14.836], [2.95, 4.832, 16.654], [10.052, 3.798, 20.02], [0.347, 2.173, 21.931], [3.821, 7.674, 18.046], [5.304, 2.286, 18.232], [7.642, 4.761, 16.955], [0.679, 7.422, 23.741], [1.824, 9.171, 23.315], [9.736, 3.922, 22.217], [5.176, 9.304, 18.241], [8.369, 7.425, 23.69], [8.369, 0.423, 23.688], [2.601, 7.698, 16.449], [1.088, 8.958, 19.721], [4.487, 0.426, 22.213], [3.991, 0.595, 18.201], [5.598, 9.175, 21.925], [7.744, 9.523, 17.308], [8.32, 5.677, 21.731], [0.243, 0.978, 17.503], [4.68, 5.694, 18.279], [2.242, 6.803, 14.235], [5.27, 7.694, 16.444], [8.401, 3.6, 14.638], [2.149, 7.195, 19.268], [2.438, 5.317, 12.736], [8.875, 7.329, 17.473], [6.195, 9.165, 16.264], [0.551, 9.28, 15.257], [7.001, 4.542, 15.223], [6.904, 6.123, 14.279], [2.637, 1.805, 19.093], [7.021, 8.773, 14.664], [7.192, 7.404, 19.168], [1.784, 5.958, 16.028], [2.189, 8.671, 14.737], [10.334, 9.071, 11.86], [7.473, 0.218, 19.798], [4.015, 1.382, 13.366], [0.79, 4.807, 14.867], [8.615, 4.03, 18.399], [1.091, 0.398, 15.92], [5.568, 3.42, 15.156]]}, "structure_after_r2SCAN": {"cell_angstrom": [10.5, 10.5, 29.0], "elements": "Si Si O O Si O Si O O O O O Si O O O Si O O O O Si O O Si O O O O O Si O O O O O O Si O O Si O O O Si O O O O O O Si O Si O O O Si O Si Si O Si Si Si Si Si O Si O Si O O O O Hf O Hf O O Hf O O Hf Hf Hf O Hf Hf O Hf O O O O O O O O Hf Hf O O O Hf Hf O Hf O O O O O Hf O O Hf Hf O O O Hf O O O O O Hf O O O Hf Hf O O O O Hf Hf Hf O O O O O O O O O Bi Bi Ti O Ti O O O O Ti Ti O O O O Ti Ti O", "tags": "11101100101010010100111100111001100011101110011100100000011110100000011022212222111112112111122221212221221222112112221111211121112221221121212111111111111111111111111", "positions_angstrom": [[8.978, 8.495, 11.35], [10.176, 4.679, 11.259], [9.32, 7.617, 10.03], [8.092, 8.083, 7.724], [0.211, 2.86, 9.006], [6.427, 6.644, 10.564], [3.524, 4.917, 7.749], [3.116, 3.634, 6.805], [2.002, 9.445, 10.314], [4.098, 6.416, 5.257], [0.578, 5.87, 11.85], [0.769, 2.7, 5.828], [1.335, 9.758, 11.772], [2.774, 8.664, 6.227], [2.64, 6.227, 7.39], [7.564, 1.487, 9.739], [5.498, 5.743, 5.89], [0.296, 4.277, 9.792], [1.29, 6.825, 5.302], [4.812, 10.078, 5.821], [4.561, 8.5, 10.178], [4.839, 3.49, 9.902], [10.474, 3.322, 12.184], [4.39, 2.976, 11.372], [6.309, 0.128, 6.016], [5.06, 5.32, 7.396], [5.664, 7.946, 12.63], [2.325, 9.219, 12.93], [3.642, 4.417, 9.292], [6.863, 2.955, 7.459], [2.055, 2.389, 6.784], [5.1, 2.149, 9.024], [3.959, 0.451, 10.799], [10.346, 6.828, 7.643], [1.585, 2.335, 8.343], [8.13, 5.674, 8.737], [1.04, 0.842, 12.08], [7.617, 0.736, 11.182], [6.231, 1.044, 11.951], [6.619, 6.899, 5.834], [10.294, 1.778, 11.674], [10.257, 1.742, 10.055], [3.876, 6.345, 11.513], [3.594, 10.123, 8.256], [2.75, 7.057, 5.996], [8.566, 4.956, 11.174], [6.299, 4.167, 10.036], [7.914, 9.663, 10.951], [6.418, 1.572, 5.256], [9.166, 7.465, 5.402], [8.821, 1.287, 12.126], [3.431, 10.082, 6.65], [10.021, 4.987, 5.891], [7.791, 7.989, 6.116], [2.642, 0.963, 6.286], [6.151, 4.342, 5.282], [6.517, 0.387, 7.601], [5.089, 7.351, 11.215], [8.298, 2.16, 18.329], [3.542, 9.723, 9.841], [4.649, 1.428, 11.858], [9.66, 3.036, 7.812], [7.351, 5.376, 10.142], [9.029, 7.041, 8.563], [10.364, 6.546, 6.032], [6.956, 3.012, 5.826], [6.589, 1.735, 8.486], [8.534, 3.008, 5.429], [9.867, 3.431, 6.237], [9.23, 5.788, 18.746], [7.003, 7.612, 13.502], [7.341, 9.453, 5.563], [6.005, 7.476, 23.628], [8.397, 9.225, 21.621], [3.197, 0.475, 23.576], [6.395, 9.128, 19.766], [5.676, 2.226, 21.817], [9.814, 0.472, 22.106], [6.004, 0.476, 23.629], [3.148, 9.226, 21.619], [0.71, 5.783, 19.334], [5.043, 0.531, 19.995], [10.241, 8.997, 18.162], [6.586, 2.164, 19.702], [10.248, 3.428, 15.323], [7.149, 9.225, 23.206], [10.343, 3.52, 17.336], [0.835, 2.408, 19.027], [4.563, 7.476, 22.102], [5.443, 0.391, 16.131], [6.068, 5.762, 19.663], [0.608, 6.29, 17.276], [2.934, 10.37, 15.492], [5.676, 5.725, 21.816], [3.147, 2.227, 21.619], [0.755, 0.472, 23.632], [3.147, 5.729, 21.62], [2.741, 9.618, 18.456], [8.445, 3.976, 23.58], [9.068, 0.244, 18.314], [1.901, 5.723, 23.207], [6.004, 3.977, 23.63], [0.426, 9.224, 21.819], [8.321, 7.635, 12.547], [7.15, 5.725, 23.207], [1.9, 2.223, 23.206], [10.418, 7.504, 20.139], [7.15, 2.224, 23.207], [0.755, 3.974, 23.634], [3.196, 3.975, 23.575], [4.839, 4.0, 20.018], [4.936, 7.556, 20.039], [8.397, 2.226, 21.622], [4.528, 1.811, 15.159], [3.288, 2.198, 16.638], [3.197, 7.476, 23.578], [9.813, 7.473, 22.107], [4.564, 3.976, 22.102], [7.302, 4.117, 19.566], [2.001, 4.216, 19.024], [10.478, 0.513, 19.9], [3.764, 3.806, 18.165], [0.425, 5.723, 21.82], [0.679, 1.799, 14.774], [3.051, 4.886, 16.544], [10.133, 3.846, 19.92], [0.424, 2.224, 21.822], [3.904, 7.725, 17.963], [5.389, 2.337, 18.128], [7.759, 4.77, 16.815], [0.757, 7.473, 23.631], [1.902, 9.222, 23.206], [9.813, 3.973, 22.108], [5.27, 9.354, 18.141], [8.446, 7.476, 23.581], [8.446, 0.474, 23.579], [2.652, 7.747, 16.39], [1.178, 8.995, 19.635], [4.564, 0.477, 22.104], [4.081, 0.639, 18.119], [5.675, 9.226, 21.816], [7.822, 9.554, 17.265], [8.397, 5.727, 21.622], [0.328, 1.041, 17.428], [4.774, 5.744, 18.184], [2.305, 6.86, 14.178], [5.291, 7.761, 16.333], [8.478, 3.601, 14.478], [2.224, 7.234, 19.189], [2.441, 5.353, 12.694], [9.006, 7.387, 17.361], [6.275, 9.207, 16.2], [0.654, 9.412, 15.206], [7.094, 4.535, 15.097], [6.942, 6.135, 14.207], [2.722, 1.849, 18.997], [7.14, 8.776, 14.629], [7.279, 7.441, 19.066], [1.865, 6.009, 15.946], [2.277, 8.739, 14.698], [10.382, 9.074, 11.861], [7.567, 0.271, 19.715], [4.026, 1.371, 13.329], [0.845, 4.873, 14.779], [8.7, 4.066, 18.273], [1.237, 0.51, 15.869], [5.656, 3.426, 15.062]]}, "run_times": ["melt and quench of 2 cells with the learned potential PET-MAD, 64 runs (167 atoms): 2,158 to 6,281 s each on 4 vCPUs (AMD EPYC, Intel Xeon).", "r²SCAN relaxation, 128 runs (167 atoms): 103 to 1,185 s each on 16 vCPUs (AMD EPYC, Intel Xeon).", "HSE06 single point, 4 runs (167 atoms): 488 to 725 s each on 16 vCPUs (AMD EPYC, Intel Xeon)."]}